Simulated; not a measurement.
{"formula": "Zr3TiCu2", "space_group": "P4mm", "property": "Bader charges", "method": {"name": "r²SCAN, with Bader's analysis of the density", "program": "our DFT code", "known_error": "In our tests on over 100 crystals, our DFT code's and VASP's mean charges of an element differed by 0.01 e in the median, and by about 0.3 e at most, in perchlorates, where our DFT code's match a calculation with all the electrons."}, "notes": ["Sites are numbered by element in the order of the structure's list, and are given only where an element's atoms differ by 0.05 e or more.", "A Bader charge is not an oxidation state: in a salt it's usually smaller, and in an alloy it also counts how the atoms share the space.", "Our own script averages the atoms' charges, and gives any maximum of the density on a bond between two like atoms of a non-metal or metalloid to those atoms.", "Electrons between the atoms, as in an electride, count as an atom's unless the density has a maximum there."], "values": {"mean_charges_e": {"Zr": 0.63, "Ti": 0.83, "Cu": -1.25}, "charges_of_unlike_sites_e": {"Zr1": 0.49, "Zr2": 0.71, "Zr3": 0.69, "Cu1": -1.3, "Cu2": -1.2}, "mean_basin_volumes_Å3": {"Zr": 18.8, "Ti": 13.3, "Cu": 19.4}, "electrons_outside_the_atoms_per_formula_unit": 0.21}, "structure": {"cell": {"a": 3.149, "c": 11.044}, "sites": [["Zr", "1a", 0, 0, 0], ["Zr", "1a", 0, 0, 0.3218], ["Zr", "1b", 0.5, 0.5, 0.5228], ["Ti", "1b", 0.5, 0.5, 0.8218], ["Cu", "1a", 0, 0, 0.6946], ["Cu", "1b", 0.5, 0.5, 0.1614]], "relaxed_in": "r²SCAN", "starting_structure": "a calculated one from the Materials Project"}, "ground_state": {"method": "r²SCAN", "program": "our DFT code", "energy_above_hull_meV_per_atom": 15, "magnetic_order": "none"}, "notes_on_the_results": {"notes": ["The density has maxima away from the nuclei, whose 0.21 electrons per formula unit belong to no atom."]}, "run_times": {"this_property": ["Our DFT code, r²SCAN single point with Bader charges (6 atoms, 768 k-points): 57 s on 4 vCPUs (Intel Xeon)."]}}